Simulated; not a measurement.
{"formula": "Sr3WO6", "space_group": "Cc", "property": "surface energy and band edges", "of": {"face": "(1 1 0)", "terminations": ["O (out of WO), with O at 0.52 Å, half a plane of O at 0.92 Å, SrO2 at 1.14 Å, Sr at 1.23 Å, SrW (out of SrWO) at 1.45 Å and O at 1.87 Å beneath it as cut", "O (out of SrWO), with half a plane of O at 0.50 Å, O at 1.22 Å, Sr at 1.30 Å, W (out of WO) at 1.42 Å and Sr at 1.89 Å beneath it as cut"]}, "method": {"name": "r²SCAN on a slab", "program": "dft"}, "notes": ["The cut isn't flat, but goes round some atoms.", "The cut breaks 25.4 Sr–O (2.38 to 3.15 Å) and 1.0 W–O (1.92 Å) bonds per nm², for the two new faces together.", "The slab's two sides differ, so its energy and stress are their means, and any pair of numbers is in the order of the terminations.", "The slab is bare and stoichiometric. A learned potential (PET-OMat) chose its cut.", "The values leave out spin–orbit coupling.", "The remaining notes are on the crystal's structure and ground state.", "In a wide-gap oxide of Ti, V, Nb, Ta, Mo or W, the gap in r²SCAN is typically 0 to 15% below the measured edge of absorption, by our tests."], "caution": "Some of these results are doubtful; see the notes after them.", "structure": {"cell": {"a": 10.074, "b": 17.693, "c": 10.182, "beta": 108.66}, "sites": [["Sr", "4a", 0, 0.0674, 0], ["Sr", "4a", 0.0606, 0.259, 0.8729], ["Sr", "4a", 0.0664, 0.1046, 0.3821], ["Sr", "4a", 0.1001, 0.4251, 0.4006], ["Sr", "4a", 0.3269, 0.4051, 0.124], ["Sr", "4a", 0.335, 0.2645, 0.6063], ["Sr", "4a", 0.3382, 0.0918, 0.1838], ["Sr", "4a", 0.4192, 0.223, 0.9697], ["Sr", "4a", 0.4344, 0.0756, 0.5438], ["W", "4a", 0.2027, 0.0846, 0.7504], ["W", "4a", 0.2052, 0.4179, 0.7557], ["W", "4a", 0.2107, 0.2542, 0.2606], ["O", "4a", 0.0429, 0.382, 0.6104], ["O", "4a", 0.049, 0.0235, 0.7591], ["O", "4a", 0.0768, 0.156, 0.6282], ["O", "4a", 0.0905, 0.4148, 0.8762], ["O", "4a", 0.0923, 0.1701, 0.1723], ["O", "4a", 0.1028, 0.3165, 0.1215], ["O", "4a", 0.1184, 0.2708, 0.393], ["O", "4a", 0.1503, 0.4805, 0.1982], ["O", "4a", 0.2006, 0.137, 0.9156], ["O", "4a", 0.2052, 0.0276, 0.5826], ["O", "4a", 0.2728, 0.316, 0.8165], ["O", "4a", 0.3098, 0.4119, 0.6287], ["O", "4a", 0.3197, 0.1755, 0.3923], ["O", "4a", 0.3421, 0.333, 0.3598], ["O", "4a", 0.3403, 0.0122, 0.8515], ["O", "4a", 0.3435, 0.2375, 0.1661], ["O", "4a", 0.3542, 0.4579, 0.9083], ["O", "4a", 0.3646, 0.1434, 0.7425]], "relaxed_in": "r²SCAN", "starting_structure": "a calculated one from the Materials Project", "slab": {"atoms": 180, "thickness_A": 25.2, "surface_cell": {"a": 10.18, "b": 10.18, "gamma": 80.9}}}, "values": {"mean_surface_energy_J_per_m2": null, "ionisation_energy_eV": null, "electron_affinity_eV": null}, "ground_state": {"method": "r²SCAN", "program": "dft", "energy_above_hull_meV_per_atom": 0, "magnetic_order": "none"}, "notes_on_the_results": {"notes": ["As cut, the slab has an electric field inside, from a polar cut or from charge that passes between its sides, and it wasn't relaxed. Another termination of this face needn't have one. Such a field tilts a slab's levels, and makes its energy depend on its thickness. So its figures are unreliable, and none is given as a value."], "on_the_method": {"known_error": "None applies, since it gives no value."}}, "run_times": {"this_property": ["The learned potential PET-OMat, first guess at the structure, which DFT may not use (60 atoms): 21 s on 4 vCPUs (AMD EPYC).", "The learned potential PET-OMat, screening and relaxations of candidate slabs, 9 runs: from 10 s (at most 128 atoms) to 16 min (at most 200 atoms, 7 faces) on 16 vCPUs (AMD EPYC), summing to 46 min.", "r²SCAN single point, 27 runs: from 15 s (60 atoms, 12 k-points) to 25 min (180 atoms, 36 k-points, cell with vacuum) on 16 vCPUs (AMD EPYC), summing to 3.1 h.", "r²SCAN single point, 4 runs (300 atoms, 20 k-points, cell with vacuum): 31 to 42 min each on 32 vCPUs (Intel Xeon), summing to 2.5 h.", "r²SCAN relaxation in a fixed cell, 2 runs (4 k-points, cell with vacuum): 1.8 min (120 atoms, 7 steps) and 5.8 min (180 atoms, 14 steps) on 16 vCPUs (AMD EPYC).", "r²SCAN single point with band energies, 2 runs: 14 s (60 atoms, 8 k-points, bands at 1 k-point) and 7.0 min (180 atoms, 4 k-points, bands at 14 k-points, cell with vacuum) on 16 vCPUs (AMD EPYC).", "HSE06 single point (60 atoms, 8 k-points): 30 s on 32 vCPUs (AMD EPYC).", "Together these used 146 vCPU-hours.", "These runs were for 10 cuts of its faces together."]}}